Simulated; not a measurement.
{"material": "amorphous SrTiO₃", "defect": "interstitial O", "method": "These results are calculated by density functional theory, in the hybrid HSE06 unless a key names another functional. The film is modelled by 6 periodic cells, with no surface, which were chosen from 8 for a low energy and a wide gap. First the learned potential PET-MAD-S 1.6 quenched them from the melt at about 60 K/ps, with springs to keep hot anions from pairing. r²SCAN then aged each by keeping whichever of over 100 local disturbances lowered it, and r²SCAN+rVV10 relaxed it to zero stress. Plain r²SCAN then relaxed its atoms once more. Each site is a random hollow of a cell. The film only relaxes about the defect, and isn't melted or annealed with it. The search can move the defect by a bond or more, and to another place at each charge. Our plane-wave PAW DFT code relaxed each charge at fixed volume and spin, first in r²SCAN (500 eV) from distorted starts and from the neighbouring charges' structures, and then in HSE06 (450 eV) from the best of those, at Γ. Spin–orbit coupling and zero-point motion are left out. Charged cells have Kumagai and Oba's correction, and vertical levels that of Gake et al., both in our own code, with the film's dielectric constants from perturbation theory in r²SCAN, at Γ in one to three of its cells.", "known_error": "In our tests, mostly on vacancies, H and main-group guests in oxides and nitrides, a site's thermodynamic level in HSE06 moved by 0.05 eV in VASP at the same structures (root mean square), by 0.2 in a cell four times as large, and by 0.2 with 60% more starts, which moved a mean of six sites by 0.1. Most hardly moved, and a few by 1 eV or more. Those starts moved HSE06's vertical levels by 0.4 eV, and formation energies in both HSE06 and r²SCAN by 0.2, apart from two sites in Si₃N₄. Where we compared them, HSE06's gaps of such cells lay from about 1.5 eV under measured ones (SiO₂ and AlN) to about 1 over (Nb₂O₅), so whether a level near an edge is in a real film's gap isn't settled.", "check_against_measurements": "In HSE06, eleven vertical levels in amorphous oxides were 0.9 eV from measured absorption, photoemission and detrapping energies (root mean square), which misses our bar of 0.6, though an absorption also has the attraction that these leave out. The error in a change was 1.2 eV, against 2.1 for predicting none. HSE06's thermodynamic levels in two silicate glasses failed against redox potentials in melts: under 80% of pairs were in order, and changes were worse than predicting none. A melt compensates each charge and these cells don't, and the errors follow the defect's charge, by about 1 eV for each unit.", "definitions": "A level is the Fermi level at which two relaxed charges are equal in energy, whatever barrier lies between them. A vertical level keeps the atoms of its first charge, and has no attraction between electron and hole. Each method's edges are its own highest filled and lowest empty levels of the same cell with nothing added. They can be tail states, and they and the film's own traps can lie on the miscoordinated atoms that a fast quench leaves. U is the level at which a charge gains an electron less that at which it loses one. It is given only at sites where every carrier is on or beside the defect, so its mean needn't be the difference of the mean levels. A carrier counts as spread if under about half of it lies in a sphere of 15 atoms' volume. So small a cell can't hold a shallow, hydrogen-like state. A state with no unpaired electron is spin-restricted. Each method has its own state of each charge, which is the lowest that it found, except that one with a spread carrier has to be 0.7 eV lower to count, and one with a carrier trapped elsewhere 0.5 eV. Charges that weren't tried can be lower, as the film itself can trap further carriers. A bond is any contact within 0.45 Å of the covalent radii's sum that no third atom bridges at over 80°. Formation energies have the Fermi level at the method's own valence edge, and exchange atoms with O₂ molecules. They leave out what the glass itself gained, where undoing the defect shows a gain. An atom's spin or share is that in its Voronoi cell.", "charges_tried": ["+1", "0", "−1", "−2"], "site": "1 of 6", "place_angstrom": [2.22, 5.36, 5.99], "the_host_cells_atoms_by_number_of_bonds_in_r2scan": {"O": {"2": 1, "3": 10, "4": 48, "5": 4}, "Sr": {"5": 1, "6": 8, "7": 9, "8": 2, "9": 1}, "Ti": {"4": 3, "5": 17, "6": 1}}, "structure_before_relaxing_made_from_the_r2scan_host": {"lattice_angstrom": [[11.994, 0.197, -0.07], [0.201, 11.336, -0.005], [-0.07, -0.004, 11.372]], "positions_angstrom": {"O1": [6.09, 8.3, 1.31], "O2": [8.15, 10.13, 2.03], "O3": [11.66, 6.28, 7.57], "O4": [7.98, 3.08, 9.49], "O5": [3.28, 1.08, 1.84], "O6": [11.63, 4.36, 5.38], "O7": [2.01, 10.99, 9.02], "O8": [2.81, 3.85, 11.35], "O9": [4.29, 8.59, 3.77], "O10": [4.57, 6.21, 6.35], "O11": [7.09, 2.88, 3.78], "O12": [4.93, 10.62, 11.41], "O13": [2.31, 11.49, 6.18], "O14": [8.12, 6.04, 11.34], "O15": [1.12, 10.56, 0.79], "O16": [10.09, 4.33, 10.76], "O17": [11.24, 0.11, 7.97], "O18": [6.34, 3.1, 7.26], "O19": [0.9, 2.16, 8.48], "O20": [9.25, 8.57, 6.23], "O21": [9.56, 2.93, 4.23], "O22": [7.79, 4.93, 5.82], "O23": [4.37, 6.12, -0.12], "O24": [10.22, 0.07, 12.96], "O25": [8.97, 10.88, 7.54], "O26": [0.01, 1.77, 0.14], "O27": [7.5, 10.69, 4.61], "O28": [1.39, 10.62, 3.68], "O29": [10.06, -0.73, 5.0], "O30": [4.81, 1.34, 4.69], "O31": [5.45, 10.7, 2.8], "O32": [4.74, 3.23, 2.61], "O33": [8.25, 8.43, 8.92], "O34": [5.12, 7.76, 8.53], "O35": [9.58, 11.14, 10.25], "O36": [4.48, 2.45, 9.77], "O37": [12.39, 13.31, 2.86], "O38": [6.13, 3.93, 0.17], "O39": [0.68, 5.22, 2.01], "O40": [6.35, 1.45, 1.65], "O41": [8.4, 3.33, 1.28], "O42": [7.12, 8.16, 4.42], "O43": [5.22, 9.85, 6.03], "O44": [9.83, 8.31, 3.54], "O45": [2.27, 2.15, 4.55], "O46": [6.62, 10.97, 8.75], "O47": [-0.22, 1.33, 5.84], "O48": [4.57, 4.8, 8.81], "O49": [4.4, 1.14, 7.47], "O50": [8.0, 5.59, 8.46], "O51": [9.63, 3.23, 7.26], "O52": [2.21, 7.55, 1.83], "O53": [7.51, 9.99, 11.02], "O54": [2.61, 8.08, 7.53], "O55": [3.04, 5.38, 3.61], "O56": [10.24, 8.73, 0.45], "O57": [9.45, 5.47, 3.42], "O58": [0.33, 7.6, 9.86], "O59": [11.9, 8.99, 7.14], "O60": [0.78, 7.37, 4.32], "O61": [3.47, 3.27, 6.62], "O62": [6.75, 5.18, 2.92], "O63": [2.16, 5.92, 8.65], "Sr64": [9.96, 6.74, 9.65], "Sr65": [6.41, 1.33, 10.59], "Sr66": [4.73, 6.64, 2.34], "Sr67": [5.03, 4.28, 4.93], "Sr68": [2.3, 3.32, 2.38], "Sr69": [2.48, 8.97, 5.35], "Sr70": [6.99, 7.32, 6.85], "Sr71": [1.75, 6.1, 11.19], "Sr72": [6.67, 0.59, 6.54], "Sr73": [11.78, 9.18, 2.56], "Sr74": [-0.04, 9.91, 10.06], "Sr75": [8.47, 0.95, 3.17], "Sr76": [4.3, 10.08, 8.4], "Sr77": [3.23, 9.9, 1.84], "Sr78": [10.38, 2.11, 9.43], "Sr79": [2.38, 1.46, 10.65], "Sr80": [1.27, 4.2, 7.23], "Sr81": [10.74, 3.95, 1.96], "Sr82": [6.41, 7.42, 10.43], "Sr83": [8.27, 7.2, 2.15], "Sr84": [10.73, 6.7, 5.3], "Ti85": [4.41, 4.39, 10.7], "Ti86": [0.86, 7.32, 8.16], "Ti87": [8.32, 4.26, 11.03], "Ti88": [5.77, 9.5, 4.38], "Ti89": [11.96, 0.8, 1.38], "Ti90": [1.63, 6.36, 3.08], "Ti91": [0.91, 0.54, 7.72], "Ti92": [4.81, 1.26, 2.72], "Ti93": [3.47, 1.47, 5.9], "Ti94": [6.34, 10.05, 1.13], "Ti95": [9.3, 10.22, 0.55], "Ti96": [7.97, 4.0, 7.76], "Ti97": [8.2, 10.2, 9.12], "Ti98": [0.95, 0.9, 4.45], "Ti99": [10.62, 2.98, 5.68], "Ti100": [3.86, 6.63, 7.9], "Ti101": [8.18, 4.41, 4.14], "Ti102": [8.75, 9.27, 4.61], "Ti103": [10.47, 10.13, 6.71], "Ti104": [6.5, 3.46, 2.02], "Ti105": [4.69, 3.03, 8.06], "O106": [2.22, 5.36, 5.99]}}, "gap_in_hse06_ev": 4.8, "gap_in_r2scan_ev": 3.48, "levels": [{"charges": "+1/0", "above_valence_edge_in_hse06_ev": 1.64, "below_conduction_edge_in_hse06_ev": 3.16, "above_valence_edge_in_r2scan_ev": 0.83}, {"charges": "0/−1", "above_valence_edge_in_hse06_ev": 2.47, "below_conduction_edge_in_hse06_ev": 2.33, "above_valence_edge_in_r2scan_ev": 1.47}, {"charges": "−1/−2", "above_valence_edge_in_hse06_ev": 1.95, "below_conduction_edge_in_hse06_ev": 2.84, "above_valence_edge_in_r2scan_ev": 1.23}, {"charges": "0/−2", "above_valence_edge_in_hse06_ev": 2.21, "below_conduction_edge_in_hse06_ev": 2.59, "above_valence_edge_in_r2scan_ev": 1.35}], "vertical_levels": [{"from_charge": "+1", "to_charge": "0", "above_valence_edge_in_hse06_ev": 3.66, "below_conduction_edge_in_hse06_ev": 1.13}, {"from_charge": "0", "to_charge": "+1", "above_valence_edge_in_hse06_ev": -0.18, "below_conduction_edge_in_hse06_ev": 4.98, "notes_on_hse06": ["Here it lies within the valence band."]}, {"from_charge": "−1", "to_charge": "0", "above_valence_edge_in_hse06_ev": -0.08, "below_conduction_edge_in_hse06_ev": 4.87, "notes_on_hse06": ["Here it lies within the valence band."]}, {"from_charge": "−1", "to_charge": "−2", "above_valence_edge_in_hse06_ev": 3.88, "below_conduction_edge_in_hse06_ev": 0.91}, {"from_charge": "−2", "to_charge": "−1", "above_valence_edge_in_hse06_ev": 0.49, "below_conduction_edge_in_hse06_ev": 4.3}], "u_by_charge_in_hse06_ev": {"0": 0.83, "−1": -0.51}, "states_in_hse06": [{"charge": "+1", "unpaired_electrons": 1, "carriers": "on or beside the defect", "lowest_of_the_charges_tried_at_fermi_levels": "below 1.64 eV", "formation_energy_in_hse06_ev": -1.06, "formation_energy_in_r2scan_ev": -0.41, "correction_included_in_hse06_ev": 0.15, "bonds_of_the_added_O": "O at 1.30, Ti at 2.15 Å", "O_atoms_that_moved_over_1.2_angstrom_and_may_have_moved_the_defect": 1, "new_bonds_between_anions": ["O10–O106 at 1.30 Å"], "atoms_with_most_spin": [{"atom": "O106", "spin": 0.5}, {"atom": "O10", "spin": 0.47, "from_the_added_atom_angstrom": 1.3, "bonds": "O at 1.30, Sr at 2.53, Sr at 2.63, Sr at 2.90 Å"}], "unpaired_electrons_tried_in_either_method": [1, 3], "starts": {"HSE06": 1, "r²SCAN": 23}, "largest_force_ev_per_angstrom": 0.02, "relaxed_positions_of_atoms_that_moved_over_0.15_angstrom": {"O8": [2.84, 4.0, 11.37], "O9": [4.2, 8.83, 4.0], "O10": [4.94, 6.38, 5.79], "O23": [4.12, 6.34, -0.92], "O34": [5.21, 7.72, 8.41], "O38": [5.94, 4.23, 0.18], "O41": [8.29, 3.41, 1.18], "O43": [5.31, 10.03, 6.16], "O48": [4.46, 4.76, 8.56], "O52": [2.35, 7.51, 1.88], "O53": [7.54, 9.82, 11.05], "O54": [2.62, 8.12, 7.94], "O63": [1.97, 5.88, 8.75], "Sr66": [4.83, 6.84, 2.93], "Sr67": [5.1, 4.03, 4.86], "Sr69": [2.32, 8.96, 5.56], "Sr70": [7.13, 7.34, 6.89], "Sr79": [2.31, 1.59, 10.63], "Ti85": [4.34, 4.43, 10.53], "Ti88": [5.77, 9.67, 4.5], "Ti100": [3.75, 6.67, 8.53], "O106": [3.81, 6.24, 6.42]}}, {"charge": "0", "unpaired_electrons": 0, "carriers": "on or beside the defect", "lowest_of_the_charges_tried_at_fermi_levels": "above 1.64 eV and below 2.21 eV", "formation_energy_in_hse06_ev": 0.58, "formation_energy_in_r2scan_ev": 0.43, "bonds_of_the_added_O": "O at 1.45, Ti at 1.91, Sr at 2.78, Sr at 3.00 Å", "O_atoms_that_moved_over_1.2_angstrom_and_may_have_moved_the_defect": 1, "new_bonds_between_anions": ["O10–O106 at 1.45 Å"], "other_minima": [{"uncorrected_energy_over_this_in_hse06_ev": 0.2, "unpaired_electrons": 0}, {"uncorrected_energy_over_this_in_hse06_ev": 0.26, "unpaired_electrons": 0}], "unpaired_electrons_tried_in_either_method": [0, 2], "starts": {"HSE06": 3, "r²SCAN": 28}, "largest_force_ev_per_angstrom": 0.026, "relaxed_positions_of_atoms_that_moved_over_0.15_angstrom": {"O10": [4.8, 6.12, 6.35], "O54": [2.54, 8.21, 7.75], "O59": [11.81, 9.03, 7.33], "Sr80": [1.37, 4.33, 7.15], "Ti100": [3.72, 6.69, 7.96], "O106": [3.37, 6.32, 6.12]}}, {"charge": "−1", "unpaired_electrons": 1, "carriers": "on or beside the defect", "formation_energy_in_hse06_ev": 3.04, "formation_energy_in_r2scan_ev": 1.9, "correction_included_in_hse06_ev": 0.05, "bonds_of_the_added_O": "Ti at 1.78, Sr at 2.48, Sr at 2.48, Sr at 2.65 Å", "O_atoms_that_moved_over_1.2_angstrom_and_may_have_moved_the_defect": 3, "atoms_with_most_spin": [{"atom": "O51", "spin": 0.53, "from_the_added_atom_angstrom": 5.0, "bonds": "Ti at 2.03, Ti at 2.05, Sr at 2.56 Å"}, {"atom": "O3", "spin": 0.49, "from_the_added_atom_angstrom": 3.0, "bonds": "Ti at 2.00, Ti at 2.02, Sr at 2.51 Å"}], "unpaired_electrons_tried_in_either_method": [1], "starts": {"HSE06": 1, "r²SCAN": 25}, "largest_force_ev_per_angstrom": 0.033, "relaxed_positions_of_atoms_that_moved_over_0.15_angstrom": {"O3": [10.05, 3.72, 7.54], "O22": [7.95, 4.94, 5.74], "O25": [9.03, 10.72, 7.62], "O51": [8.83, 2.29, 6.68], "O53": [7.52, 10.15, 11.07], "O56": [10.23, 8.8, 0.6], "Sr64": [9.94, 6.61, 9.5], "Sr72": [6.82, 0.7, 6.61], "Sr73": [11.67, 9.31, 2.77], "O106": [-0.33, 6.09, 7.59]}}, {"charge": "−2", "unpaired_electrons": 0, "lowest_of_the_charges_tried_at_fermi_levels": "above 2.21 eV", "formation_energy_in_hse06_ev": 5.0, "formation_energy_in_r2scan_ev": 3.14, "correction_included_in_hse06_ev": 0.29, "bonds_of_the_added_O": "Ti at 1.77, Sr at 2.47, Sr at 2.47, Sr at 2.57 Å", "O_atoms_that_moved_over_1.2_angstrom_and_may_have_moved_the_defect": 3, "unpaired_electrons_tried_in_either_method": [0, 2], "starts": {"HSE06": 2, "r²SCAN": 14}, "largest_force_ev_per_angstrom": 0.02, "relaxed_positions_of_atoms_that_moved_over_0.15_angstrom": {"O2": [8.1, 10.3, 2.05], "O3": [10.15, 3.69, 7.62], "O4": [8.11, 2.87, 9.43], "O6": [11.47, 4.3, 5.37], "O7": [2.07, 10.87, 9.1], "O14": [8.13, 5.99, 11.18], "O19": [1.0, 2.04, 8.56], "O21": [9.64, 3.02, 4.01], "O22": [8.08, 5.07, 5.58], "O24": [10.17, 0.21, 13.02], "O25": [9.04, 10.7, 7.61], "O28": [1.3, 10.71, 3.77], "O42": [6.97, 8.17, 4.61], "O43": [4.95, 10.0, 5.97], "O44": [9.62, 8.3, 3.59], "O47": [-0.39, 1.36, 5.83], "O50": [8.01, 5.36, 8.34], "O51": [8.59, 2.33, 6.34], "O56": [10.23, 8.87, 0.66], "O57": [9.5, 5.51, 3.14], "O59": [12.01, 9.0, 7.0], "O60": [0.71, 7.42, 4.18], "O62": [6.78, 5.22, 2.74], "Sr64": [9.94, 6.47, 9.3], "Sr70": [7.03, 7.05, 6.88], "Sr72": [6.79, 0.71, 6.61], "Sr73": [11.55, 9.36, 2.84], "Sr75": [8.45, 0.97, 3.39], "Sr80": [1.03, 4.08, 7.23], "Sr83": [8.35, 7.2, 1.96], "Sr84": [10.67, 6.58, 5.17], "Ti91": [0.98, 0.43, 7.83], "Ti96": [8.24, 3.7, 7.7], "Ti98": [0.86, 1.0, 4.51], "Ti99": [10.36, 2.96, 5.76], "Ti101": [8.32, 4.42, 3.96], "Ti102": [8.62, 9.18, 4.76], "O106": [-0.31, 6.15, 7.48]}}]}